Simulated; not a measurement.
{"material": "amorphous Hf₀.₅Ti₀.₅O₁.₇₁N₀.₁₉ on 4H-SiC", "family": "amorphous insulators on GaN and silicon carbide", "design": {"channel": "4H-SiC", "host": "Hf", "guest": "Ti", "share": 0.5, "nitrogen": 0.1}, "what": "one cell of amorphous Hf₀.₅Ti₀.₅O₁.₇₁N₀.₁₉", "formula": "Hf17Ti17N6O59", "method": "Quenched from the melt with the learned potential PET-MAD, which also gave the vibrations, and relaxed with its cell in r²SCAN (our DFT code). The gap with vibrations is from one snapshot, so its difference from the gap at rest is noisy. A gap is at Γ. It passes over one filled level for every 20 anions, and up to as many empty ones that are spread over fewer than ten atoms. The optical permittivity is from r²SCAN in VASP.", "check_against_measurements": {"summary": "Barriers for holes were compared with 18 photoemission values from three groups, mostly of simple oxides on GaN. A change of insulator within one group's values was 0.63 eV off, against 1.03 eV for predicting no change, but among the metal oxides alone it was hardly better than predicting no change. Barriers for electrons failed the same check (1.6 eV off, no better than no change), and oxynitrides, the interface's own dipole and the other properties are unchecked.", "properties": {"barrier for holes": {"bar": "missed, with an error in a change of 0.63 eV, where 0.5 was allowed and predicting no change gives 1.03", "least_change_taken_as_resolved": "0.65 eV"}}, "failed": {"barrier for electrons": "an error in a change of 1.63 eV, against a bar of 0.50 and 1.60 for predicting no change"}}, "known_limit": "Against 12 measured cases on GaN and SiC, ten of this method's conduction edges were within about 0.8 eV, as often high as low. MgO's was about 3 eV too low, and that of an oxide of Al and Ti 1.5 eV too high. So a change in the barrier for electrons between insulators was no better than predicting none.", "caveats": ["By our own rule, a cell is partly crystallised if its cations' strongest Bragg peak is over half a perfect crystal's. Glassy ones have 0.15 to 0.4 of it, and some lie between.", "The hybrid's gaps of these glasses can miss those of real films by about 2 eV either way. Silica's is 9.9 eV against a measured 8.9 (Afanas'ev and Stesmans, 2000), and MgO's barriers on GaN are 2.3 eV for holes and 0.1 for electrons, against a measured 1.2 and 2.8 (Supardan and colleagues, 2019)."], "quench_ps": 13.8, "partly_crystallised": false, "density_g_cm3": 6.594, "optical_permittivity_zz": 5.018, "gap_ev": {"r2scan": 2.902, "hse06": 3.957, "dielectric_dependent_pbe0": 4.274, "dielectric_dependent_pbe0_with_vibrations": 4.303}, "cations": {"Hf": {"anions_around": 6.471, "median_bond_angstrom": 2.111}, "Ti": {"anions_around": 5.529, "median_bond_angstrom": 1.95}}, "largest_force_left_ev_angstrom": 0.045, "structure_from_learned_potential": {"lattice_angstrom": [[10.703, 0.0, 0.0], [0.0, 10.703, 0.0], [0.0, 0.0, 10.703]], "sites_fractional": [["O", 0.2632, 0.2102, 0.1851], ["Ti", 0.8475, 0.8178, 0.1294], ["N", 0.1931, 0.9416, 0.233], ["O", 0.804, 0.6702, 0.196], ["Ti", 0.4901, 0.4432, 0.6242], ["Ti", 0.0125, 0.2306, 0.7493], ["N", 0.8768, 0.9048, 0.2767], ["Ti", 0.7387, 0.5051, 0.9209], ["O", 0.8366, 0.601, 0.6774], ["O", 0.7491, 0.8601, 0.7871], ["Hf", 0.3538, 0.3055, 0.335], ["O", 0.3019, 0.4348, 0.7043], ["O", 0.4178, 0.5909, 0.9275], ["O", 0.4623, 0.9594, 0.6323], ["O", 0.1671, 0.4683, 0.1379], ["Hf", 0.6176, 0.069, 0.2324], ["Hf", 0.299, 0.5967, 0.0789], ["Ti", 0.6486, 0.2961, 0.4351], ["O", 0.021, 0.6916, 0.3657], ["Hf", 0.3995, 0.967, 0.8068], ["O", 0.7942, 0.7361, 0.4598], ["O", 0.6593, 0.9387, 0.3559], ["O", 0.5182, 0.2059, 0.314], ["Hf", 0.8416, 0.5896, 0.3563], ["N", 0.2767, 0.026, 0.9588], ["O", 0.6275, 0.6044, 0.3497], ["O", 0.6, 0.773, 0.5713], ["O", 0.4718, 0.685, 0.1408], ["O", 0.1651, 0.5785, 0.9135], ["Ti", 0.1351, 0.4453, 0.5956], ["O", 0.0074, 0.4901, 0.4875], ["O", 0.2818, 0.0979, 0.7157], ["Hf", 0.8667, 0.3166, 0.2449], ["N", 0.0154, 0.1074, 0.8801], ["N", 0.7979, 0.4043, 0.4368], ["O", 0.2669, 0.7829, 0.0465], ["O", 0.1333, 0.3166, 0.8814], ["O", 0.0549, 0.8231, 0.867], ["O", 0.0259, 0.2468, 0.3079], ["Ti", 0.8453, 0.4334, 0.6078], ["Ti", 0.0469, 0.8533, 0.3017], ["Hf", 0.6604, 0.2165, 0.7488], ["Hf", 0.1205, 0.9217, 0.021], ["O", 0.5532, 0.0775, 0.8517], ["O", 0.8103, 0.9519, 0.567], ["O", 0.0275, 0.0727, 0.123], ["Ti", 0.3581, 0.1273, 0.0613], ["O", 0.7694, 0.1619, 0.3332], ["Hf", 0.9265, 0.9541, 0.781], ["Ti", 0.8991, 0.1248, 0.0056], ["O", 0.48, 0.2935, 0.7218], ["O", 0.0235, 0.7908, 0.1315], ["O", 0.8752, 0.9327, 0.9827], ["O", 0.6449, 0.5436, 0.0587], ["O", 0.6741, 0.3814, 0.2378], ["O", 0.654, 0.63, 0.8481], ["O", 0.2326, 0.8921, 0.5192], ["Ti", 0.6772, 0.9594, 0.925], ["Hf", 0.3937, 0.8085, 0.5681], ["O", 0.0312, 0.0173, 0.4085], ["O", 0.6801, 0.8229, 0.0527], ["O", 0.7813, 0.0897, 0.8365], ["Hf", 0.0062, 0.6501, 0.7778], ["O", 0.4102, 0.4482, 0.2077], ["O", 0.8496, 0.2731, 0.6869], ["O", 0.5207, 0.8499, 0.8995], ["O", 0.7074, 0.082, 0.071], ["Hf", 0.302, 0.2658, 0.7985], ["Ti", 0.5706, 0.5137, 0.2116], ["O", 0.4567, 0.9987, 0.1581], ["O", 0.25, 0.1611, 0.4129], ["O", 0.6941, 0.3555, 0.8707], ["O", 0.251, 0.6664, 0.2599], ["O", 0.9544, 0.4846, 0.236], ["Ti", 0.6229, 0.773, 0.4071], ["O", 0.2343, 0.4313, 0.4288], ["Hf", 0.0417, 0.4264, 0.0018], ["O", 0.952, 0.7967, 0.6663], ["Ti", 0.8434, 0.0094, 0.4148], ["O", 0.4841, 0.381, 0.4639], ["O", 0.9135, 0.5522, 0.929], ["O", 0.3896, 0.2601, 0.9625], ["O", 0.0135, 0.0737, 0.6527], ["O", 0.4302, 0.6117, 0.6281], ["Ti", 0.5647, 0.7028, 0.9798], ["Hf", 0.3049, 0.6169, 0.7794], ["Ti", 0.1281, 0.1186, 0.2658], ["Hf", 0.1759, 0.0625, 0.555], ["O", 0.1446, 0.2684, 0.6315], ["Hf", 0.1235, 0.5382, 0.3168], ["O", 0.0044, 0.4369, 0.7183], ["O", 0.319, 0.8, 0.7513], ["O", 0.6583, 0.4295, 0.6316], ["O", 0.653, 0.1883, 0.5577], ["O", 0.4471, 0.8026, 0.3795], ["Hf", 0.3504, 0.8374, 0.2151], ["O", 0.15, 0.6169, 0.6598], ["Ti", 0.7779, 0.7746, 0.634], ["N", 0.9049, 0.2985, 0.0549]]}, "structure_after_r2scan": {"lattice_angstrom": [[10.812, -0.012, -0.081], [-0.012, 10.533, 0.091], [-0.081, 0.091, 10.783]], "sites_fractional": [["O", 0.2618, 0.2141, 0.1855], ["Ti", 0.8485, 0.8175, 0.1286], ["N", 0.1963, 0.9427, 0.2348], ["O", 0.8063, 0.6676, 0.1981], ["Ti", 0.4892, 0.4428, 0.6271], ["Ti", 0.0121, 0.2307, 0.747], ["N", 0.8792, 0.9085, 0.2721], ["Ti", 0.7417, 0.5018, 0.9255], ["O", 0.8351, 0.6011, 0.6722], ["O", 0.7464, 0.862, 0.7845], ["Hf", 0.3536, 0.3053, 0.3379], ["O", 0.299, 0.4333, 0.704], ["O", 0.4157, 0.5909, 0.9298], ["O", 0.4687, 0.9601, 0.6387], ["O", 0.1642, 0.4694, 0.1379], ["Hf", 0.6182, 0.0755, 0.2321], ["Hf", 0.2988, 0.5966, 0.0794], ["Ti", 0.6434, 0.3019, 0.4425], ["O", 0.0241, 0.6943, 0.3668], ["Hf", 0.4001, 0.9666, 0.8072], ["O", 0.7927, 0.7403, 0.4573], ["O", 0.6569, 0.9322, 0.3422], ["O", 0.5148, 0.2056, 0.3208], ["Hf", 0.8467, 0.5916, 0.3609], ["N", 0.275, 0.0346, 0.9553], ["O", 0.629, 0.6012, 0.3486], ["O", 0.6017, 0.7719, 0.5692], ["O", 0.4736, 0.685, 0.1407], ["O", 0.1658, 0.5789, 0.9136], ["Ti", 0.1346, 0.4464, 0.5937], ["O", 0.0059, 0.4929, 0.4877], ["O", 0.2845, 0.0984, 0.7118], ["Hf", 0.8643, 0.3168, 0.2471], ["N", 0.0085, 0.1117, 0.8791], ["N", 0.7982, 0.4031, 0.4381], ["O", 0.2674, 0.7868, 0.0478], ["O", 0.1362, 0.3162, 0.8811], ["O", 0.055, 0.8248, 0.8671], ["O", 0.0196, 0.2386, 0.3076], ["Ti", 0.8464, 0.4335, 0.607], ["Ti", 0.0494, 0.8556, 0.2981], ["Hf", 0.6591, 0.2159, 0.7465], ["Hf", 0.1221, 0.9212, 0.0191], ["O", 0.5533, 0.0787, 0.8531], ["O", 0.8061, 0.9553, 0.5621], ["O", 0.0317, 0.0713, 0.119], ["Ti", 0.3557, 0.1325, 0.0619], ["O", 0.7691, 0.1591, 0.3357], ["Hf", 0.9233, 0.9543, 0.7839], ["Ti", 0.8971, 0.1264, 0.008], ["O", 0.4789, 0.294, 0.7254], ["O", 0.0237, 0.7905, 0.1316], ["O", 0.8762, 0.9312, 0.9819], ["O", 0.645, 0.5378, 0.06], ["O", 0.6706, 0.3755, 0.2418], ["O", 0.6561, 0.6265, 0.8504], ["O", 0.2403, 0.8953, 0.5221], ["Ti", 0.6768, 0.9586, 0.923], ["Hf", 0.3997, 0.81, 0.5705], ["O", 0.0331, 0.0113, 0.411], ["O", 0.6844, 0.8162, 0.0473], ["O", 0.7784, 0.0903, 0.8392], ["Hf", 0.0058, 0.6495, 0.7741], ["O", 0.4098, 0.4473, 0.2082], ["O", 0.8492, 0.2705, 0.6863], ["O", 0.5205, 0.8486, 0.902], ["O", 0.7102, 0.0796, 0.0731], ["Hf", 0.3017, 0.2634, 0.8019], ["Ti", 0.5702, 0.512, 0.2114], ["O", 0.4571, 0.003, 0.1572], ["O", 0.2464, 0.1618, 0.4118], ["O", 0.6962, 0.3548, 0.8672], ["O", 0.2524, 0.6664, 0.2573], ["O", 0.9543, 0.4842, 0.2417], ["Ti", 0.6205, 0.7695, 0.4043], ["O", 0.2308, 0.432, 0.4284], ["Hf", 0.0454, 0.4253, 0.9983], ["O", 0.9482, 0.7998, 0.6678], ["Ti", 0.8501, 0.0095, 0.4106], ["O", 0.4778, 0.3822, 0.4682], ["O", 0.9151, 0.5509, 0.9248], ["O", 0.3924, 0.2672, 0.9648], ["O", 0.0155, 0.0697, 0.6555], ["O", 0.4307, 0.612, 0.6332], ["Ti", 0.5658, 0.698, 0.9803], ["Hf", 0.3033, 0.6143, 0.7804], ["Ti", 0.1315, 0.1198, 0.2635], ["Hf", 0.1736, 0.0624, 0.5556], ["O", 0.1416, 0.2687, 0.6287], ["Hf", 0.1236, 0.5401, 0.3147], ["O", 0.0049, 0.4372, 0.7169], ["O", 0.321, 0.7998, 0.7512], ["O", 0.657, 0.4219, 0.6246], ["O", 0.6488, 0.184, 0.5584], ["O", 0.4453, 0.8, 0.3814], ["Hf", 0.3537, 0.8396, 0.2161], ["O", 0.1492, 0.6193, 0.6603], ["Ti", 0.7753, 0.7801, 0.6294], ["N", 0.9054, 0.3008, 0.0576]]}, "run_times": ["r²SCAN and HSE06 on the channel's crystal in our DFT code (8 atoms): 8 s on 16 vCPUs (Intel Xeon).", "melt, quench and vibrations of the glass with PET-MAD, 6 runs (99 atoms): 1,106 to 1,254 s each on 4 vCPUs (Intel Xeon).", "r²SCAN relaxation of the glass in our DFT code, 6 runs (99 atoms): 275 to 883 s each on 16 vCPUs (AMD EPYC, Intel Xeon).", "levels of the glass in our DFT code, once with HSE06 and twice with dielectric-dependent PBE0, 6 runs (99 atoms): 352 to 771 s each on 16 vCPUs (AMD EPYC).", "melt and quench of the insulator on the channel with PET-MAD, 10 runs (278 atoms): 705 to 2,109 s each on 16 vCPUs (AMD EPYC, Intel Xeon).", "r²SCAN relaxation of the stack in our DFT code, 10 runs (374 atoms): 266 to 608 s each on 16 vCPUs (AMD EPYC)."]}